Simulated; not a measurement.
{"material": "amorphous Ta₀.₆Zn₀.₄O₁.₉ on InAs", "family": "amorphous insulators on silicon, germanium and other cubic channels", "design": {"channel": "InAs", "host": "Ta", "guest": "Zn", "share": 0.4, "nitrogen": 0}, "what": "band alignment of amorphous Ta₀.₆Zn₀.₄O₁.₉ and InAs(001), as the mean of 10 stacks", "method": "A stack is periodic, with two abrupt interfaces on InAs(001), and has no native oxide, interlayer, hydrogen or fixed charge. Both of the channel's faces end in In. The insulator has just enough extra anions to take the electrons of the faces' cut bonds. The insulator was melted and quenched between the faces by the learned potential PET-MAD, with every mass set to 25 u, under restraints that keep the channel whole, its back bonds free of anions, the anions apart and the film unpolarised. Then r²SCAN relaxed it for up to about eight steps at one k-point, with the channel's inner planes held, and lined up the two sides by the potentials at their atoms. The insulator's edges are medians over 6 cells of the glass alone, which PET-MAD quenched and r²SCAN relaxed. They are from PBE0 with 1/ε∞ of exact exchange, in one snapshot of PET-MAD's zero-point and 300 K vibrations. The channel's edges are HSE06's at r²SCAN's lattice, with the valence edge raised as spin–orbit coupling raises r²SCAN's. The code is our DFT code, but for the channel's lattice and spin–orbit shift and the glass's ε∞, which are VASP's. The optical permittivity is from r²SCAN in VASP.", "check_against_measurements": {"summary": "This method failed its check, against internal photoemission from one group on 12 channels and photoemission from seven groups on silicon. Between channels, a change in the insulator's conduction edge over the channel's valence edge was 0.68 eV off (root mean square), where 0.5 was allowed and predicting no change gives 0.70. A change of insulator was 0.69 eV off for electrons, against 0.64, and 0.87 for holes, against 0.92. Without silica, both were about twice as far off as predicting no change. Against internal photoemission, the conduction edges of insulators other than silica lay 0.5 eV too low on silicon, on average, and 0.5 eV too high on germanium. Barriers for holes were 0.7 eV too high on average, and Al₂O₃'s and HfO₂'s on silicon 0.9 to 2.3 eV too high. Nine of the alloy channels weren't compared, SiGe among them. The channel's gap, which the barrier for electrons subtracts, is unchecked, as are the density, the permittivity and the bonds.", "properties": {}}, "caveats": ["The potential feels no long-range field, and it sets where the ions near the interface end up, and so the interface's dipole. Melting eight pairs again in r²SCAN moved their mean barriers by up to 0.7 eV, and the standard errors leave that out.", "A stack has a gap if r²SCAN gives it over 0.3 eV at its one k-point. The others are averaged in, and the mean is unsound if they are the majority.", "By our own rule, a cell is partly crystallised if its cations' strongest Bragg peak is over half a perfect crystal's. Glassy ones have 0.15 to 0.4 of it, and some lie between.", "The hybrid's gaps of these glasses can miss those of real films by about 2 eV either way. Silica's is 9.9 eV against a measured 8.9 (Afanas'ev and Stesmans, 2000)."], "percent_of_stacks_with_a_gap": 100.0, "channel_gap_ev": 0.236, "values": {"electron_barrier_ev": 2.693, "hole_barrier_ev": 2.781, "insulator_gap_ev": 5.71, "density_g_cm3": 6.575, "optical_permittivity": 3.77}, "standard_errors_of_sampling": {"electron_barrier_ev": 0.085, "hole_barrier_ev": 0.101, "insulator_gap_ev": 0.088, "density_g_cm3": 0.094, "optical_permittivity": 0.065}, "standard_deviation_between_stacks_ev": 0.233, "with_the_glass_edges_from": {"r2scan": {"electron_barrier_ev": 2.02, "hole_barrier_ev": 1.69}, "hse06": {"electron_barrier_ev": 2.415, "hole_barrier_ev": 2.44}, "dielectric_dependent_pbe0_at_rest": {"electron_barrier_ev": 2.831, "hole_barrier_ev": 2.959}}, "partly_crystallised_but_counted_with_the_rest": {"stacks": "0 of 10", "cells_of_the_glass": "0 of 6"}, "definitions": "The barrier for holes is the channel's valence edge less the insulator's, and that for electrons is the insulator's conduction edge less the channel's. By our own rule, the glass's valence edge passes over one filled level for every 20 anions, which in oxides usually puts it 0.2 to 0.7 eV under the highest, and with nitrogen can put it further. Its conduction edge passes over up to as many empty levels that are spread over fewer than ten atoms.", "run_times": ["r²SCAN and HSE06 on the channel's crystal in our DFT code (8 atoms): 52 s on 16 vCPUs (AMD EPYC).", "melt, quench and vibrations of the glass with PET-MAD, 6 runs (107 atoms): 2,468 to 2,674 s each on 4 vCPUs (AMD EPYC).", "r²SCAN relaxation of the glass in our DFT code, 6 runs (107 atoms): 416 to 2,277 s each on 16 vCPUs (AMD EPYC, Intel Xeon).", "levels of the glass in our DFT code, once with HSE06 and twice with dielectric-dependent PBE0, 6 runs (107 atoms): 409 to 850 s each on 16 vCPUs (Intel Xeon).", "melt and quench of the insulator on the channel with PET-MAD, 10 runs (265 atoms): 716 to 1,541 s each on 16 vCPUs (AMD EPYC, Intel Xeon).", "r²SCAN relaxation of the stack in our DFT code, 10 runs (265 atoms): 433 to 1,535 s each on 16 vCPUs (AMD EPYC, Intel Xeon)."]}